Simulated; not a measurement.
{"formula": "La2Pd3Al4Si", "space_group": "P-4m2", "property": "orbital make-up of the electronic states", "method": {"name": "r²SCAN, with Löwdin's projections of the states", "program": "our DFT code", "known_error": "In our tests on 61 crystals, our DFT code and VASP agreed within 0.05 eV on a centre and 1 point on a share nine times in ten, but another choice of orbitals often changes a share by 10 to 60% of itself, and typically moves a centre by 0.1 eV, or by 0.3 for an early metal's d and 0.7 for a metal's p."}, "notes": ["Our DFT code projects the states on free atoms' orbitals, made orthogonal by Löwdin's method, and our own script averages over energy, so counts and shares are approximate.", "A shell's centre is the mean energy of the middle 80% of its filled states, over all its element's atoms, and its marks are the means around their 10% and 90% points. Its count includes its share of the bonds, so a formally empty shell has one too.", "Energies are from the Fermi level, and states are counted down to −12 eV, or −17 for La 5d, Al 3p and Si 3p. A shell may have gaps between its marks, so its centre is a mean and needn't be a level. Weight in a distant band can pull a mark far out, and the centre too.", "Densities of states are of both spins, and are converged to about 5%, except beside narrow peaks and in dips. Those at the Fermi level are averaged over about 0.1 eV, so beside a steep edge they take in its tail.", "The rest of the states lies in shells that aren't named, such as most elements' outer s, or in no orbital, as between the atoms. Most metals' empty p shells aren't projected on, so their neighbours' counts and shares take in part of that weight.", "The d shell of La is wide enough to take in part of the neighbours' states, so its weight in the filled states and at the Fermi level can be too high.", "The f shell of La is empty in the free atom, so its count is mixed in from other states, and its weight in the filled states and at the Fermi level depends much on the projection."], "values": {"filled_shells": {"La 5d": {"electrons_per_atom": 2.1, "centre_eV": -2.28, "lower_mark_eV": -6.1, "upper_mark_eV": -0.2}, "La 4f": {"electrons_per_atom": 0.2, "centre_eV": -1.85, "lower_mark_eV": -4.7, "upper_mark_eV": -0.2}, "Pd 4d": {"electrons_per_atom": 9.3, "centre_eV": -3.62, "lower_mark_eV": -4.8, "upper_mark_eV": -2.4}, "Al 3p": {"electrons_per_atom": 2.1, "centre_eV": -2.82, "lower_mark_eV": -6.8, "upper_mark_eV": -0.3}, "Si 3p": {"electrons_per_atom": 2.9, "centre_eV": -3.55, "lower_mark_eV": -6.5, "upper_mark_eV": -1.1}}, "states_at_the_fermi_level_per_eV_per_atom": 0.61, "mean_states_per_eV_per_atom_in_ranges_from_the_fermi_level": {"−1.5 to 0 eV": 0.5, "−0.3 to 0 eV": 0.67, "0 to 0.3 eV": 0.57, "0 to 1.5 eV": 0.38}, "shares_at_the_fermi_level_percent": {"Al 3p": 38, "La 5d": 33, "Pd 4d": 10, "Si 3p": 3, "La 4f": 3, "the rest": 12}, "states_at_the_fermi_level_per_eV_per_atom_of_its_element": {"La 5d": 1.01, "La 4f": 0.086, "Pd 4d": 0.2, "Al 3p": 0.59, "Si 3p": 0.21}}, "structure": {"cell": {"a": 4.359, "c": 10.337}, "sites": [["La", "2g", 0, 0.5, 0.2467], ["Pd", "1a", 0, 0, 0], ["Pd", "2g", 0, 0.5, 0.6269], ["Al", "1c", 0.5, 0.5, 0.5], ["Al", "1d", 0, 0, 0.5], ["Al", "2g", 0, 0.5, 0.8673], ["Si", "1b", 0.5, 0.5, 0]], "relaxed_in": "r²SCAN", "starting_structure": "a calculated one from the Alexandria database"}, "ground_state": {"method": "r²SCAN", "program": "our DFT code", "energy_above_hull_meV_per_atom": 91, "magnetic_order": "none"}, "notes_on_the_results": {"notes": ["Within 1.5 eV of the Fermi level the density of states, per eV and atom and averaged over about 0.1 eV, is highest (0.71) at −0.10 eV. It stays above half of that from −2.78 to +0.53 eV, which reaches beyond those 1.5 eV. Within 1.5 eV of the Fermi level it is lowest (0.26) at +1.35 eV."]}, "run_times": {"this_property": ["Our DFT code, r²SCAN single point with density of states (10 atoms, 256 k-points, 1,575-point k-mesh for the density of states): 20 s on 16 vCPUs (AMD EPYC)."]}}